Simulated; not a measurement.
{"material": "amorphous SiO₂/largely crystalline HfO₂ with an oxide layer of 75% Zr and 25% Ga", "family": "dipole layers between amorphous silica and largely crystalline hafnia", "design": {"dopant": "Ga", "codopant": "Zr", "share": 75}, "added_cations_1e14_per_cm2": {"Ga": 1.81, "Zr": 5.44}, "method": "Learned potentials made this structure. NEP89 quenched the two films, and PET-MAD relaxed them, and then, with every mass set to 25 u, melted the middle of the stack at 5000 K, held it at 3200 K for 4.5 ps, cooled it to 1400 K in 9 ps and then to 100 K, and relaxed it. r²SCAN at 500 eV (PAW, Γ point, dipole correction) then relaxed it for up to 12 steps, towards 0.12 eV/Å. Atoms tagged 0 stayed where the potentials put them, and those tagged 2 moved as one body. The undoped stacks' and crystalline oxides' values were calculated beforehand in the DFT code, with the same PAW files. A threshold shift is the vacuum step of a blank, which is the same stack with a layer of HfO₂, less this stack's.", "check_against_measurements": "This method missed its check: for six elements, differences between mean shifts were 0.32 V off, where 0.25 was allowed and predicting no change gives 0.44. That supports a large change's direction, and not its size. The other quantities are unchecked. No measured shift was compared for Ga. No measured shift was compared for Zr.", "limits": "There is no silicon channel, gate metal or fixed charge, and the layer was put at the interface by hand. The potentials have no explicit long-range electrostatics. PET-MAD's energies favour large dipoles more than r²SCAN's do, so it probably exaggerates differences between layers. The slab's free faces can set its gap. The melt's height is fixed by an assumed volume for each oxide, which the added thickness mostly repeats.", "note": "This is one small glass. Its step scatters from glass to glass by 0.6 to 1.2 V, depending on the layer, so only the mean of many is a prediction. A state's shares are as the DFT code divides it among the atoms, and another division would give other shares.", "zero_of_the_shifts": "The blank only adds HfO₂ to HfO₂, which should shift nothing, yet its vacuum step lies 0.26 ± 0.05 V from that of the stack with no layer, for an unknown cause. So the zero of these shifts is unsure by about that much, and those from the blank were mostly more negative than the measured ones. This layer's mean shift is negative from the blank and positive from the stack with no layer, so the calculation doesn't show which way it moves a threshold.", "threshold_shift_of_all_cells_V": {"mean": -0.152, "standard_error": 0.068, "cells": 128, "mean_from_the_stack_with_no_layer": 0.113}, "r2SCAN": {"vacuum_step_hafnia_less_silica_eV": -0.979, "slab_gap_eV": 4.218, "highest_filled_state_shares": {"O": 0.95, "Si": 0.0, "Hf": 0.03, "Zr": 0.01, "Ga": 0.0}, "lowest_empty_state_shares": {"O": 0.3, "Si": 0.01, "Hf": 0.01, "Zr": 0.67, "Ga": 0.01}, "threshold_shift_V": 0.063, "largest_force_left_eV_per_angstrom": 0.337, "dopants": {"Ga": {"effective_coordination_number": 3.82, "oxygen_bond_angstrom": 1.848, "share_of_its_oxygens_on_Si": 0.88, "share_of_its_oxygens_on_Hf": 0.25}, "Zr": {"effective_coordination_number": 4.85, "oxygen_bond_angstrom": 2.053, "share_of_its_oxygens_on_Si": 0.36, "share_of_its_oxygens_on_Hf": 0.56}}, "Si_O_Si_bridges": 40, "oxygens_on_one_Si": 16, "O_O_bonds": 0}, "structure_from_the_learned_potentials": {"cell_angstrom": [10.5, 10.5, 30.0], "elements": "O O O O O O O O O O Si O O Si O Si O Si Si Si O O Si O Si Si O O O O O O O O O Si Si Si Si O O O O Si Si Si Si O O O O O O Si O Si Si Si O Si Si O O O Si O O O O O O O O O Hf O O Hf O O O O Hf Hf O Hf Hf O O O O O O O Hf Hf Hf O O O Hf O O O O Hf O O O O O Hf Hf O O O O Hf O O O Hf Hf O O Hf Hf O O O Hf O Hf O O Hf Hf O Hf O Hf O O O O O O O O O Zr O Zr Ga O O O Zr O O O O O Zr Ga Zr Zr", "tags": "11111101011001100110110011000111111010000000110010101101010001010100000021221212222211112112111112211221111222121222221121212211222221111121221111111111111111111111111", "positions_angstrom": [[2.175, 5.158, 12.183], [4.699, 4.514, 12.248], [9.52, 9.776, 11.274], [1.248, 0.619, 10.597], [0.251, 7.58, 12.222], [7.169, 3.181, 15.351], [4.453, 9.65, 7.242], [0.897, 6.876, 15.029], [8.537, 1.467, 6.794], [8.485, 7.271, 10.844], [3.331, 4.433, 11.37], [7.376, 3.233, 5.481], [0.946, 4.693, 7.483], [5.856, 0.991, 12.739], [5.745, 0.359, 11.208], [6.876, 3.673, 9.404], [5.668, 2.308, 7.006], [7.706, 9.344, 14.25], [1.583, 2.213, 10.837], [7.638, 4.477, 6.522], [7.447, 4.756, 10.455], [7.01, 2.113, 9.817], [7.037, 1.801, 6.266], [3.736, 7.984, 9.301], [0.389, 2.934, 13.654], [10.424, 10.3, 10.028], [4.227, 7.091, 6.895], [0.634, 2.072, 7.074], [2.06, 8.692, 7.376], [9.361, 2.568, 14.059], [6.81, 8.368, 15.212], [3.552, 5.418, 10.064], [6.862, 0.019, 13.598], [9.591, 5.027, 11.689], [9.777, 0.662, 17.09], [10.15, 5.696, 7.506], [9.998, 9.696, 16.351], [1.544, 3.213, 7.812], [5.978, 0.838, 9.653], [6.539, 0.26, 5.889], [0.088, 8.867, 9.208], [5.784, 6.479, 8.871], [7.687, 3.846, 8.02], [4.573, 2.698, 8.132], [5.143, 5.968, 12.817], [4.553, 6.704, 9.951], [0.469, 8.68, 7.626], [9.09, 5.178, 6.381], [5.11, 6.959, 11.495], [5.279, 3.87, 9.046], [6.623, 5.675, 13.508], [10.352, 9.984, 6.85], [0.589, 2.697, 12.048], [10.349, 5.676, 15.281], [9.738, 0.863, 8.981], [8.788, 5.72, 10.456], [5.798, 6.813, 7.264], [9.335, 8.247, 11.849], [4.536, 1.378, 9.088], [9.944, 0.983, 7.38], [3.575, 8.362, 7.712], [8.423, 8.391, 13.191], [6.461, 5.6, 6.435], [3.054, 2.817, 11.258], [6.073, 9.755, 7.105], [8.796, 5.758, 14.72], [9.519, 5.755, 9.0], [6.605, 8.215, 6.953], [3.15, 3.108, 7.471], [6.627, 10.364, 8.521], [1.504, 2.949, 9.4], [10.481, 7.232, 7.109], [4.64, 1.317, 22.702], [10.224, 5.354, 16.829], [1.137, 8.038, 24.092], [1.135, 9.292, 22.508], [6.478, 0.488, 16.875], [6.386, 5.454, 22.991], [6.577, 2.734, 20.472], [1.14, 6.567, 22.704], [6.386, 4.079, 24.461], [8.133, 9.294, 22.509], [9.887, 5.455, 22.991], [4.639, 2.786, 24.093], [4.576, 7.682, 18.719], [1.072, 3.828, 20.381], [9.956, 1.138, 19.143], [9.873, 5.165, 20.94], [8.136, 6.57, 22.701], [8.05, 2.38, 18.166], [2.955, 5.171, 20.841], [1.14, 4.041, 22.512], [6.383, 5.222, 20.799], [9.759, 8.251, 17.072], [2.916, 6.365, 19.15], [1.129, 9.041, 20.336], [2.814, 1.281, 18.977], [2.889, 1.639, 24.519], [2.886, 4.08, 24.47], [0.988, 9.653, 15.76], [8.197, 4.097, 20.394], [9.882, 1.64, 24.519], [2.889, 6.89, 24.519], [2.852, 2.706, 20.55], [4.66, 2.298, 18.892], [6.306, 6.46, 19.03], [1.105, 2.44, 18.805], [6.386, 9.33, 24.467], [8.137, 1.322, 22.693], [4.637, 6.569, 22.7], [1.082, 5.377, 19.08], [9.884, 0.204, 22.992], [4.649, 3.745, 20.371], [6.386, 6.888, 24.518], [9.887, 6.89, 24.517], [4.643, 9.293, 22.506], [4.634, 4.042, 22.51], [2.886, 0.204, 22.991], [1.137, 10.416, 18.918], [9.709, 2.706, 20.418], [1.136, 1.317, 22.708], [4.597, 9.013, 20.42], [4.638, 8.038, 24.091], [9.972, 10.405, 20.879], [2.887, 9.331, 24.46], [8.137, 2.788, 24.088], [1.935, 8.007, 16.386], [6.3, 10.432, 20.852], [8.137, 4.046, 22.506], [6.392, 1.637, 24.516], [8.136, 8.039, 24.092], [9.885, 4.082, 24.463], [6.389, 0.202, 22.991], [7.07, 8.19, 18.19], [2.821, 6.122, 16.999], [10.031, 6.582, 18.436], [8.062, 9.041, 20.396], [6.119, 6.089, 16.594], [1.137, 2.79, 24.096], [2.963, 10.429, 20.739], [2.888, 5.452, 22.996], [9.882, 9.331, 24.464], [9.792, 7.96, 20.023], [1.471, 7.804, 18.404], [6.391, 7.843, 20.606], [3.832, 8.564, 16.202], [4.649, 5.125, 18.833], [2.833, 7.867, 20.592], [8.216, 5.605, 18.892], [4.038, 3.597, 15.531], [5.536, 9.045, 17.171], [1.523, 2.187, 14.475], [4.293, 5.475, 15.914], [0.576, 5.826, 12.457], [0.427, 4.591, 14.087], [8.168, 0.024, 19.118], [6.658, 2.422, 12.666], [7.726, 3.744, 13.607], [8.792, 10.082, 15.232], [3.103, 1.114, 16.959], [4.278, 6.392, 14.116], [4.525, 1.09, 13.653], [4.818, 10.206, 18.754], [3.341, 1.809, 15.179], [7.199, 6.547, 15.161], [8.002, 1.626, 16.334], [6.396, 1.208, 19.135]]}, "structure_after_r2SCAN": {"cell_angstrom": [10.5, 10.5, 30.0], "elements": "O O O O O O O O O O Si O O Si O Si O Si Si Si O O Si O Si Si O O O O O O O O O Si Si Si Si O O O O Si Si Si Si O O O O O O Si O Si Si Si O Si Si O O O Si O O O O O O O O O Hf O O Hf O O O O Hf Hf O Hf Hf O O O O O O O Hf Hf Hf O O O Hf O O O O Hf O O O O O Hf Hf O O O O Hf O O O Hf Hf O O Hf Hf O O O Hf O Hf O O Hf Hf O Hf O Hf O O O O O O O O O Zr O Zr Ga O O O Zr O O O O O Zr Ga Zr Zr", "tags": "11111101011001100110110011000111111010000000110010101101010001010100000021221212222211112112111112211221111222121222221121212211222221111121221111111111111111111111111", "positions_angstrom": [[2.096, 5.205, 12.119], [4.635, 4.514, 12.212], [9.363, 9.884, 11.159], [1.268, 0.577, 10.568], [0.276, 7.806, 11.832], [7.176, 3.319, 15.064], [4.453, 9.65, 7.242], [0.876, 6.696, 14.362], [8.537, 1.467, 6.794], [8.4, 7.317, 10.663], [3.257, 4.446, 11.354], [7.376, 3.233, 5.481], [0.946, 4.693, 7.483], [5.921, 0.987, 12.592], [5.788, 0.252, 11.137], [6.876, 3.673, 9.404], [5.668, 2.308, 7.006], [7.779, 9.353, 14.006], [1.534, 2.185, 10.81], [7.638, 4.477, 6.522], [7.523, 4.69, 10.494], [7.007, 2.109, 9.791], [7.037, 1.801, 6.266], [3.736, 7.984, 9.301], [0.304, 2.729, 13.505], [10.419, 10.309, 10.006], [4.227, 7.091, 6.895], [0.634, 2.072, 7.074], [2.06, 8.692, 7.376], [9.254, 2.374, 13.9], [6.857, 8.393, 14.946], [3.522, 5.396, 10.022], [6.989, 0.098, 13.439], [9.652, 5.236, 11.734], [9.992, 0.7, 16.608], [10.15, 5.696, 7.506], [10.15, 9.676, 15.97], [1.544, 3.213, 7.812], [5.978, 0.838, 9.653], [6.539, 0.26, 5.889], [0.088, 8.867, 9.208], [5.784, 6.479, 8.871], [7.687, 3.846, 8.02], [4.573, 2.698, 8.132], [5.134, 5.957, 12.757], [4.523, 6.688, 9.925], [0.469, 8.68, 7.626], [9.09, 5.178, 6.381], [5.05, 6.962, 11.461], [5.279, 3.87, 9.046], [6.685, 5.703, 13.264], [10.352, 9.984, 6.85], [0.399, 2.654, 11.877], [10.407, 5.514, 14.966], [9.738, 0.863, 8.981], [8.802, 5.76, 10.452], [5.798, 6.813, 7.264], [9.275, 8.317, 11.61], [4.536, 1.378, 9.088], [9.944, 0.983, 7.38], [3.575, 8.362, 7.712], [8.401, 8.305, 12.982], [6.461, 5.6, 6.435], [2.96, 2.82, 11.326], [6.073, 9.755, 7.105], [8.851, 5.65, 14.477], [9.519, 5.755, 9.0], [6.605, 8.215, 6.953], [3.15, 3.108, 7.471], [6.627, 10.364, 8.521], [1.504, 2.949, 9.4], [10.481, 7.232, 7.109], [4.832, 1.4, 22.156], [10.455, 5.444, 16.526], [1.33, 8.121, 23.545], [1.328, 9.375, 21.962], [6.639, 0.532, 16.426], [6.579, 5.536, 22.445], [6.763, 2.809, 19.933], [1.332, 6.649, 22.157], [6.578, 4.161, 23.915], [8.326, 9.377, 21.962], [10.08, 5.538, 22.445], [4.832, 2.869, 23.547], [4.753, 7.744, 18.21], [1.267, 3.882, 19.862], [10.159, 1.227, 18.619], [10.041, 5.288, 20.359], [8.329, 6.652, 22.155], [8.254, 2.474, 17.636], [3.223, 5.262, 20.304], [1.333, 4.123, 21.965], [6.517, 5.28, 20.236], [9.816, 8.284, 16.736], [3.087, 6.472, 18.658], [1.3, 9.148, 19.826], [3.012, 1.322, 18.54], [3.082, 1.722, 23.973], [3.079, 4.162, 23.923], [1.087, 9.499, 15.277], [8.375, 4.154, 19.851], [10.075, 1.723, 23.972], [3.082, 6.973, 23.973], [3.054, 2.785, 20.076], [4.832, 2.392, 18.357], [6.492, 6.538, 18.529], [1.329, 2.518, 18.3], [6.579, 9.413, 23.92], [8.33, 1.404, 22.146], [4.83, 6.651, 22.154], [1.314, 5.464, 18.644], [10.077, 0.287, 22.446], [4.835, 3.817, 19.837], [6.578, 6.97, 23.972], [10.08, 6.972, 23.971], [4.836, 9.376, 21.96], [4.827, 4.124, 21.964], [3.079, 0.287, 22.445], [1.328, 10.488, 18.394], [9.906, 2.818, 19.878], [1.329, 1.399, 22.162], [4.783, 9.07, 19.92], [4.831, 8.121, 23.545], [10.197, 10.537, 20.347], [3.08, 9.414, 23.914], [8.33, 2.871, 23.541], [2.157, 7.919, 15.829], [6.49, 10.501, 20.313], [8.33, 4.129, 21.959], [6.584, 1.72, 23.97], [8.329, 8.121, 23.546], [10.078, 4.164, 23.916], [6.582, 0.284, 22.444], [7.232, 8.358, 17.847], [2.944, 6.109, 16.53], [10.21, 6.649, 18.102], [8.177, 9.116, 19.833], [6.352, 6.119, 16.323], [1.33, 2.872, 23.549], [3.138, 10.508, 20.242], [3.081, 5.534, 22.45], [10.075, 9.414, 23.917], [9.978, 8.08, 19.593], [1.657, 7.867, 17.845], [6.534, 7.893, 20.165], [3.92, 8.728, 15.788], [4.797, 5.156, 18.189], [3.002, 7.963, 20.078], [8.371, 5.696, 18.402], [4.001, 3.502, 15.181], [5.658, 9.137, 16.726], [1.443, 1.834, 14.144], [4.527, 5.224, 15.865], [0.661, 6.176, 12.464], [0.44, 4.251, 14.08], [8.361, 0.152, 18.628], [6.628, 2.445, 12.456], [7.75, 3.795, 13.311], [8.939, 10.048, 14.878], [3.247, 1.004, 16.561], [4.4, 6.356, 14.126], [4.56, 0.978, 13.426], [4.971, 10.302, 18.296], [3.316, 1.711, 14.814], [7.323, 6.58, 14.853], [8.173, 1.674, 15.818], [6.581, 1.285, 18.596]]}, "run_times": ["melt and quench of 2 cells with the learned potential PET-MAD, 64 runs (167 atoms): 3,161 to 8,061 s each on 4 vCPUs (AMD EPYC).", "r²SCAN relaxation, 128 runs (167 atoms): 102 to 1,540 s each on 16 vCPUs (AMD EPYC, Intel Xeon).", "HSE06 single point, 4 runs (167 atoms): 429 to 644 s each on 16 vCPUs (AMD EPYC)."]}